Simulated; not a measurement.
{"formula": "ScPd7Si2", "space_group": "I4/mmm", "property": "Bader charges", "method": {"name": "r²SCAN, with Bader's analysis of the density", "program": "our DFT code", "known_error": "In our tests on over 100 crystals, our DFT code's and VASP's mean charges of an element differed by 0.01 e in the median, and by about 0.3 e at most, in perchlorates, where our DFT code's match a calculation with all the electrons."}, "notes": ["Sites are numbered by element in the order of the structure's list, and are given only where an element's atoms differ by 0.05 e or more.", "A Bader charge is not an oxidation state: in a salt it's usually smaller, and in an alloy it also counts how the atoms share the space.", "Our own script averages the atoms' charges, and gives any maximum of the density on a bond between two like atoms of a non-metal or metalloid to those atoms.", "Electrons between the atoms, as in an electride, count as an atom's unless the density has a maximum there."], "structure": {"cell": {"a": 3.964, "c": 19.653}, "sites": [["Sc", "2a", 0, 0, 0], ["Pd", "2b", 0, 0, 0.5], ["Pd", "4d", 0, 0.5, 0.25], ["Pd", "8g", 0, 0.5, 0.1041], ["Si", "4e", 0, 0, 0.3262]], "relaxed_in": "r²SCAN", "starting_structure": "a calculated one from the Alexandria database"}, "values": {"mean_charges_e": {"Sc": 1.67, "Pd": -0.51, "Si": 0.95}, "charges_of_unlike_sites_e": {"Pd1": -0.58, "Pd2": -0.37, "Pd3": -0.56}, "mean_basin_volumes_Å3": {"Sc": 10.0, "Pd": 17.7, "Si": 10.2}}, "ground_state": {"method": "r²SCAN", "program": "our DFT code", "energy_above_hull_meV_per_atom": 22, "magnetic_order": "none"}, "run_times": {"this_property": ["Our DFT code, r²SCAN single point with Bader charges (10 atoms, 675 k-points): 33 s on 4 vCPUs (AMD EPYC)."]}}